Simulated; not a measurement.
{"material": "amorphous SiO₂/largely crystalline HfO₂ with an oxide layer of 75% Be and 25% Sc", "family": "dipole layers between amorphous silica and largely crystalline hafnia", "design": {"dopant": "Sc", "codopant": "Be", "share": 75}, "added_cations_1e14_per_cm2": {"Be": 5.44, "Sc": 1.81}, "method": "Learned potentials made this structure. NEP89 quenched the two films, and PET-MAD relaxed them, and then, with every mass set to 25 u, melted the middle of the stack at 5000 K, held it at 3200 K for 4.5 ps, cooled it to 1400 K in 9 ps and then to 100 K, and relaxed it. r²SCAN at 500 eV (PAW, Γ point, dipole correction) then relaxed it for up to 12 steps, towards 0.12 eV/Å. Atoms tagged 0 stayed where the potentials put them, and those tagged 2 moved as one body. The undoped stacks' and crystalline oxides' values were calculated beforehand in the DFT code, with the same PAW files. A threshold shift is the vacuum step of a blank, which is the same stack with a layer of HfO₂, less this stack's.", "check_against_measurements": "This method missed its check: for six elements, differences between mean shifts were 0.32 V off, where 0.25 was allowed and predicting no change gives 0.44. That supports a large change's direction, and not its size. The other quantities are unchecked. No measured shift was compared for Be. Measured with Sc alone, in other stacks: −0.05 V for a whole film of its oxide, with fixed charge taken out (Adachi et al., ECS Transactions 11(4), 157, 2007).", "limits": "There is no silicon channel, gate metal or fixed charge, and the layer was put at the interface by hand. The potentials have no explicit long-range electrostatics. PET-MAD's energies favour large dipoles more than r²SCAN's do, so it probably exaggerates differences between layers. The slab's free faces can set its gap. The melt's height is fixed by an assumed volume for each oxide, which the added thickness mostly repeats.", "note": "This is one small glass. Its step scatters from glass to glass by 0.6 to 1.2 V, depending on the layer, so only the mean of many is a prediction. A state's shares are as the DFT code divides it among the atoms, and another division would give other shares.", "zero_of_the_shifts": "The blank only adds HfO₂ to HfO₂, which should shift nothing, yet its vacuum step lies 0.26 ± 0.05 V from that of the stack with no layer, for an unknown cause. So the zero of these shifts is unsure by about that much, and those from the blank were mostly more negative than the measured ones.", "threshold_shift_of_all_cells_V": {"mean": 0.051, "standard_error": 0.065, "cells": 128, "mean_from_the_stack_with_no_layer": 0.316}, "r2SCAN": {"vacuum_step_hafnia_less_silica_eV": -1.548, "slab_gap_eV": 3.799, "highest_filled_state_shares": {"O": 0.96, "Si": 0.0, "Hf": 0.04, "Be": 0.0, "Sc": 0.0}, "lowest_empty_state_shares": {"O": 0.44, "Si": 0.0, "Hf": 0.55, "Be": 0.0, "Sc": 0.0}, "threshold_shift_V": 0.522, "largest_force_left_eV_per_angstrom": 0.082, "dopants": {"Be": {"effective_coordination_number": 3.37, "oxygen_bond_angstrom": 1.607, "share_of_its_oxygens_on_Si": 0.57, "share_of_its_oxygens_on_Hf": 0.57}, "Sc": {"effective_coordination_number": 4.26, "oxygen_bond_angstrom": 2.021, "share_of_its_oxygens_on_Si": 0.25, "share_of_its_oxygens_on_Hf": 0.75}}, "Si_O_Si_bridges": 42, "oxygens_on_one_Si": 12, "O_O_bonds": 0}, "structure_from_the_learned_potentials": {"cell_angstrom": [10.5, 10.5, 28.0], "elements": "O Si O Si O O O O O O Si O Si O O O O Si O Si O O O Si O O Si O O O O Si Si Si O O Si O Si O O O O O O O Si Si Si O Si O Si Si O Si O O O O Si O Si Si O O O O O O Si O O Hf O O O O O O O Hf O O Hf O O Hf Hf Hf Hf O O O O O Hf O O O O O Hf O Hf Hf Hf O Hf O Hf Hf O O O Hf O Hf Hf O O O O Hf O O O O O O Hf O O Hf O O Hf O O Hf Hf O O O O Be Be O O O Sc Be Sc O O Be Be O O O Be", "tags": "10001100010110110101101110011001111100011100111000100111100001000000010011211212221112221112221121211221212112211211211221221222211222112112221111111111111111111", "positions_angstrom": [[1.528, 3.576, 10.027], [8.499, 0.38, 6.602], [6.005, 5.307, 8.194], [9.253, 5.872, 7.137], [4.591, 0.151, 11.41], [8.382, 3.864, 12.572], [2.183, 1.842, 8.383], [8.112, 10.235, 8.045], [0.698, 2.908, 6.463], [6.39, 9.032, 9.679], [9.8, 2.844, 7.31], [8.211, 5.754, 10.657], [1.026, 2.122, 9.472], [5.594, 0.103, 7.576], [2.727, 5.842, 10.218], [6.078, 2.066, 12.447], [1.512, 9.627, 8.052], [7.2, 8.842, 11.097], [10.091, 1.973, 8.646], [9.119, 6.92, 10.037], [4.299, 3.897, 9.836], [7.318, 10.379, 5.59], [6.507, 1.081, 9.856], [2.91, 4.263, 10.576], [7.198, 10.236, 11.915], [7.854, 5.862, 6.305], [1.434, 7.113, 6.288], [2.376, 0.894, 12.845], [2.818, 8.377, 10.039], [1.994, 0.681, 6.022], [9.397, 4.352, 7.676], [0.203, 6.861, 12.448], [0.881, 1.3, 12.324], [5.646, 2.284, 14.014], [10.475, 5.442, 13.234], [1.816, 7.376, 12.34], [5.011, 2.874, 6.387], [5.503, 6.865, 6.087], [4.252, 7.87, 6.095], [8.649, 8.359, 10.587], [9.911, 7.941, 13.305], [0.905, 1.11, 10.709], [9.069, 6.907, 8.401], [4.816, 9.271, 5.379], [0.029, 6.705, 10.823], [4.153, 7.082, 12.134], [7.442, 4.561, 11.418], [2.5, 8.381, 8.443], [2.096, 2.129, 6.778], [8.59, 2.023, 6.58], [2.88, 7.147, 11.082], [5.71, 4.23, 5.806], [5.738, 3.947, 9.071], [5.651, 6.626, 12.698], [6.116, 5.209, 12.109], [6.039, 0.806, 11.41], [10.23, 0.435, 12.993], [1.685, 7.072, 7.907], [0.053, 6.23, 6.169], [9.991, 10.393, 6.296], [1.025, 9.971, 6.522], [6.902, 3.685, 10.162], [6.66, 10.376, 8.758], [6.28, 5.552, 6.593], [3.852, 8.416, 7.562], [5.303, 1.534, 5.505], [3.381, 3.003, 6.353], [5.571, 2.79, 7.932], [1.128, 8.597, 5.693], [2.232, 3.896, 14.729], [5.718, 0.02, 5.953], [2.946, 6.941, 5.602], [8.105, 5.371, 14.868], [6.228, 9.403, 18.227], [6.351, 9.297, 20.801], [4.626, 10.325, 19.012], [2.923, 5.502, 16.874], [6.349, 4.05, 20.802], [10.032, 3.957, 17.406], [8.102, 3.724, 22.613], [8.101, 8.976, 22.614], [4.599, 5.164, 21.096], [2.894, 6.769, 14.623], [4.402, 2.726, 18.406], [9.895, 6.027, 17.963], [9.85, 9.298, 20.798], [1.108, 1.282, 22.561], [8.1, 10.413, 21.088], [0.812, 3.025, 15.927], [6.062, 3.888, 18.439], [7.929, 1.196, 16.328], [9.853, 1.324, 20.607], [4.602, 1.282, 22.56], [2.847, 4.051, 20.803], [8.244, 6.834, 17.358], [8.207, 9.879, 18.835], [4.602, 10.412, 21.089], [1.969, 2.722, 17.663], [1.098, 3.722, 22.621], [9.093, 9.966, 16.034], [5.51, 6.506, 14.325], [6.35, 6.574, 20.611], [2.85, 7.828, 22.193], [1.399, 9.043, 15.288], [2.85, 2.575, 22.188], [3.91, 5.113, 15.141], [9.851, 2.578, 22.189], [5.774, 4.869, 16.679], [9.262, 2.863, 18.81], [1.096, 8.975, 22.615], [1.1, 5.163, 21.095], [10.035, 9.773, 17.939], [9.726, 1.399, 17.467], [2.853, 1.328, 20.601], [5.824, 7.902, 17.09], [2.874, 4.378, 18.49], [4.596, 3.722, 22.617], [2.856, 0.159, 14.902], [3.023, 1.015, 18.388], [9.853, 4.047, 20.802], [8.093, 1.285, 22.558], [1.106, 5.168, 19.022], [1.106, 6.535, 22.565], [1.099, 10.414, 21.088], [7.47, 2.414, 17.95], [2.855, 6.578, 20.608], [2.849, 9.302, 20.806], [9.85, 6.574, 20.611], [8.102, 6.534, 22.566], [7.188, 2.415, 14.808], [6.816, 6.44, 16.073], [6.348, 1.325, 20.602], [4.602, 8.972, 22.614], [6.351, 7.826, 22.193], [8.127, 4.647, 19.006], [9.722, 3.581, 14.695], [9.851, 7.83, 22.19], [6.412, 0.158, 16.763], [1.174, 0.051, 18.885], [6.348, 2.577, 22.186], [8.102, 5.164, 21.093], [4.6, 6.531, 22.57], [1.167, 1.252, 15.302], [4.647, 5.183, 19.055], [0.325, 7.894, 17.807], [9.982, 3.873, 13.045], [8.124, 3.821, 14.305], [6.629, 7.761, 12.158], [0.706, 2.91, 12.676], [5.005, 3.725, 14.285], [10.208, 9.573, 14.357], [3.521, 10.383, 12.384], [1.646, 7.269, 16.162], [3.445, 9.263, 13.497], [0.117, 5.995, 15.988], [9.718, 5.372, 14.804], [2.035, 3.641, 13.174], [3.28, 0.004, 16.793], [3.011, 4.135, 12.168], [4.636, 1.151, 14.539], [3.043, 7.784, 13.469]]}, "structure_after_r2SCAN": {"cell_angstrom": [10.5, 10.5, 28.0], "elements": "O Si O Si O O O O O O Si O Si O O O O Si O Si O O O Si O O Si O O O O Si Si Si O O Si O Si O O O O O O O Si Si Si O Si O Si Si O Si O O O O Si O Si Si O O O O O O Si O O Hf O O O O O O O Hf O O Hf O O Hf Hf Hf Hf O O O O O Hf O O O O O Hf O Hf Hf Hf O Hf O Hf Hf O O O Hf O Hf Hf O O O O Hf O O O O O O Hf O O Hf O O Hf O O Hf Hf O O O O Be Be O O O Sc Be Sc O O Be Be O O O Be", "tags": "10001100010110110101101110011001111100011100111000100111100001000000010011211212221112221112221121211221212112211211211221221222211222112112221111111111111111111", "positions_angstrom": [[1.53, 3.582, 10.006], [8.499, 0.38, 6.602], [6.005, 5.307, 8.194], [9.253, 5.872, 7.137], [4.551, 0.235, 11.303], [8.377, 3.887, 12.513], [2.183, 1.842, 8.383], [8.112, 10.235, 8.045], [0.698, 2.908, 6.463], [6.373, 9.038, 9.678], [9.8, 2.844, 7.31], [8.199, 5.806, 10.644], [1.024, 2.129, 9.456], [5.594, 0.103, 7.576], [2.729, 5.85, 10.148], [6.057, 2.12, 12.364], [1.512, 9.627, 8.052], [7.201, 8.869, 11.086], [10.091, 1.973, 8.646], [9.113, 6.961, 10.022], [4.314, 3.898, 9.855], [7.318, 10.379, 5.59], [6.548, 1.096, 9.829], [2.907, 4.282, 10.549], [7.139, 10.257, 11.912], [7.854, 5.862, 6.305], [1.434, 7.113, 6.288], [2.344, 0.903, 12.769], [2.82, 8.399, 10.031], [1.994, 0.681, 6.022], [9.397, 4.352, 7.676], [0.215, 6.87, 12.388], [0.85, 1.325, 12.276], [5.613, 2.339, 13.921], [10.474, 5.454, 13.168], [1.825, 7.368, 12.282], [5.011, 2.874, 6.387], [5.503, 6.865, 6.087], [4.252, 7.87, 6.095], [8.656, 8.408, 10.568], [9.919, 7.961, 13.222], [0.892, 1.104, 10.671], [9.069, 6.907, 8.401], [4.816, 9.271, 5.379], [0.036, 6.725, 10.768], [4.175, 7.09, 12.041], [7.444, 4.588, 11.367], [2.5, 8.381, 8.443], [2.096, 2.129, 6.778], [8.59, 2.023, 6.58], [2.887, 7.141, 11.03], [5.71, 4.23, 5.806], [5.738, 3.947, 9.071], [5.653, 6.645, 12.621], [6.108, 5.223, 12.044], [6.016, 0.841, 11.358], [10.167, 0.488, 12.926], [1.685, 7.072, 7.907], [0.053, 6.23, 6.169], [9.991, 10.393, 6.296], [1.025, 9.971, 6.522], [6.937, 3.692, 10.118], [6.66, 10.376, 8.758], [6.28, 5.552, 6.593], [3.852, 8.416, 7.562], [5.303, 1.534, 5.505], [3.381, 3.003, 6.353], [5.571, 2.79, 7.932], [1.128, 8.597, 5.693], [2.181, 3.93, 14.689], [5.718, 0.02, 5.953], [2.946, 6.941, 5.602], [8.085, 5.434, 14.78], [6.197, 9.48, 18.087], [6.322, 9.459, 20.633], [4.619, 10.452, 18.857], [2.906, 5.599, 16.769], [6.32, 4.212, 20.635], [10.021, 4.086, 17.283], [8.073, 3.886, 22.446], [8.072, 9.138, 22.446], [4.57, 5.326, 20.928], [2.886, 6.822, 14.532], [4.372, 2.823, 18.237], [9.853, 6.154, 17.819], [9.821, 9.46, 20.63], [1.079, 1.444, 22.393], [8.071, 10.575, 20.92], [0.749, 3.01, 15.844], [6.025, 3.969, 18.311], [7.905, 1.277, 16.199], [9.824, 1.486, 20.439], [4.573, 1.444, 22.392], [2.818, 4.213, 20.635], [8.21, 6.987, 17.223], [8.173, 10.029, 18.679], [4.573, 10.574, 20.921], [1.933, 2.806, 17.551], [1.069, 3.884, 22.453], [9.094, 10.049, 15.932], [5.48, 6.546, 14.238], [6.322, 6.736, 20.444], [2.821, 7.99, 22.025], [1.411, 9.068, 15.135], [2.821, 2.737, 22.02], [3.875, 5.16, 15.048], [9.822, 2.74, 22.021], [5.758, 4.956, 16.564], [9.23, 2.991, 18.652], [1.067, 9.137, 22.447], [1.071, 5.325, 20.928], [10.009, 9.882, 17.812], [9.744, 1.546, 17.29], [2.824, 1.49, 20.433], [5.756, 7.998, 16.94], [2.836, 4.466, 18.363], [4.567, 3.884, 22.449], [2.858, 0.173, 14.791], [3.002, 1.107, 18.232], [9.824, 4.209, 20.634], [8.064, 1.447, 22.39], [1.083, 5.308, 18.867], [1.078, 6.697, 22.397], [1.07, 10.576, 20.92], [7.456, 2.521, 17.783], [2.826, 6.74, 20.441], [2.82, 9.464, 20.638], [9.821, 6.736, 20.443], [8.073, 6.696, 22.399], [7.149, 2.49, 14.705], [6.779, 6.533, 15.952], [6.32, 1.487, 20.434], [4.573, 9.134, 22.446], [6.322, 7.988, 22.025], [8.09, 4.767, 18.848], [9.676, 3.614, 14.627], [9.822, 7.992, 22.022], [6.404, 0.22, 16.615], [1.145, 0.182, 18.741], [6.319, 2.739, 22.018], [8.073, 5.326, 20.926], [4.572, 6.693, 22.403], [1.167, 1.26, 15.183], [4.613, 5.279, 18.9], [0.301, 8.015, 17.679], [9.961, 3.889, 12.99], [8.092, 3.885, 14.222], [6.665, 7.777, 12.148], [0.687, 2.932, 12.629], [4.958, 3.769, 14.184], [10.196, 9.606, 14.267], [3.496, 10.414, 12.274], [1.653, 7.335, 16.083], [3.464, 9.29, 13.373], [0.08, 6.12, 15.862], [9.698, 5.437, 14.714], [1.99, 3.692, 13.139], [3.238, 0.02, 16.69], [2.973, 4.206, 12.147], [4.626, 1.19, 14.446], [3.024, 7.833, 13.391]]}, "run_times": ["melt and quench of 2 cells with the learned potential PET-MAD, 64 runs (161 atoms): 1,920 to 4,810 s each on 4 vCPUs (AMD EPYC, Intel Xeon).", "r²SCAN relaxation, 128 runs (161 atoms): 111 to 1,269 s each on 16 vCPUs (AMD EPYC, Intel Xeon).", "HSE06 single point, 4 runs (161 atoms): 605 to 812 s each on 16 vCPUs (AMD EPYC, Intel Xeon)."]}